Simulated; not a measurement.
{"formula": "Ca3Ti2O7", "space_group": "Cmc2_1", "property": "lattice thermal conductivity", "of": {"temperature_K": 300}, "method": {"name": "the phonons' Boltzmann equation with three-phonon, four-phonon and isotope scattering, and wave-like tunnelling between branches, on forces from r²SCAN", "program": "The DFT code, phono3py 4.13 and FourPhonon 1.3, with our own scripts for the force constants", "known_error": "In our test of r²SCAN near 300 K on 44 crystals that are bonded in three dimensions, it lay typically 13% above single crystals' measured values and 50% above polycrystals', and one in ten was off by a factor of 2."}, "notes": ["The crystal is taken as perfectly ordered, and any mixing of its elements on one kind of site, as in a solid solution, would usually lower the conductivity, and greatly if their masses differ widely.", "The conductivity is a mean over directions, for the perfect lattice as it is at 0 K, whether or not that survives to this temperature.", "The force constants were fitted to the forces in 70 randomly displaced supercells, with Born charges found by perturbation theory with r²SCAN.", "The strongest bonds set the cubic forces' share, which says little of a loosely held atom.", "The carriers' medians are weighted by the heat that each mode carries, and that of the free path needn't be the product of the other two. These medians follow whichever modes still carry the heat, so more scattering can raise them.", "Branches are counted from the lowest at each wavevector.", "The phonons' mesh has 294 wavevectors, and a listed mode's share of the heat is that of all its equivalent wavevectors together. The modes nearest Γ also stand for the longer waves that the mesh misses, so their shares, and those of the lowest frequencies, depend on the mesh.", "Tunnelling between branches is in the conductivity, and is left out of the shares of the heat and of the medians. Tunnelling isn't calculated again for any figure in grains, with one isotope or without four-phonon scattering.", "The grains' walls are taken to scatter every phonon.", "Wavevectors q are in the reciprocal axes of the conventional cell.", "The remaining notes are on the crystal's structure and ground state.", "The gap in r²SCAN is typically 20 to 30% too narrow, by our tests."], "values": {"conductivity_W_per_m_K": 3.5, "conductivity_by_axis_W_per_m_K": {"a": 3.3, "b": 3.6, "c": 3.6}, "isotopically_pure_conductivity_W_per_m_K": 3.5, "conductivity_in_100_nm_grains_W_per_m_K": 3.0, "lattice_thermal_diffusivity_mm2_per_s": 1.3, "isochoric_heat_capacity_MJ_per_m3_K": 2.75, "heat_carriers": {"median_free_path_nm": 17, "median_speed_km_per_s": 3.7, "median_lifetime_ps": 4.3, "percent_of_heat_capacity_that_carries_half_the_heat": 0.45}, "frequency_below_which_heat_is_carried_cm-1": {"50%": 85, "90%": 311}, "percent_of_heat_by_frequency_cm-1": {"0 to 50": 27, "50 to 100": 36, "100 to 150": 11, "150 to 200": 5, "200 to 250": 5, "250 to 300": 4, "300 to 350": 4, "350 to 400": 2, "over 400": 5}, "percent_of_heat_by_branch": {"1": 20, "2": 24, "3": 20, "4": 5, "5": 3, "6": 1, "7 to 72": 28}, "modes_that_carry_the_most_heat": [{"branch": 3, "at": "q = (1/3, 0, 0)", "equivalent_wavevectors": 2, "frequency_cm-1": 49, "speed_km_per_s": 8.3, "lifetime_ps": 13, "percent_of_heat": 4.3}, {"branch": 2, "at": "q = (1/3, 0, 0)", "equivalent_wavevectors": 2, "frequency_cm-1": 27, "speed_km_per_s": 4.6, "lifetime_ps": 42, "percent_of_heat": 4.3}, {"branch": 3, "at": "q = (1/3, 0, 1/7)", "equivalent_wavevectors": 4, "frequency_cm-1": 85, "speed_km_per_s": 7.2, "lifetime_ps": 5.9, "percent_of_heat": 4.2}, {"branch": 3, "at": "q = (1/3, 1/7, 0)", "equivalent_wavevectors": 4, "frequency_cm-1": 87, "speed_km_per_s": 7.5, "lifetime_ps": 5.2, "percent_of_heat": 4.0}, {"branch": 1, "at": "q = (0, 1/7, 0)", "equivalent_wavevectors": 2, "frequency_cm-1": 41, "speed_km_per_s": 4.6, "lifetime_ps": 21, "percent_of_heat": 3.9}, {"branch": 1, "at": "q = (1/3, 0, 0)", "equivalent_wavevectors": 2, "frequency_cm-1": 27, "speed_km_per_s": 4.7, "lifetime_ps": 35, "percent_of_heat": 3.7}, {"branch": 2, "at": "q = (0, 1/7, 1/7)", "equivalent_wavevectors": 4, "frequency_cm-1": 58, "speed_km_per_s": 4.5, "lifetime_ps": 11, "percent_of_heat": 3.2}, {"branch": 2, "at": "q = (0, 0, 1/7)", "equivalent_wavevectors": 2, "frequency_cm-1": 41, "speed_km_per_s": 4.4, "lifetime_ps": 17, "percent_of_heat": 2.9}], "heat_capacity_weighted_anharmonic_linewidth_percent_of_frequency": 3.8, "cubic_forces_at_classical_thermal_displacements_percent_of_harmonic": 14, "four_phonon_percent_of_heat_carrying_phonons_scattering": 8, "tunnelling_percent_of_conductivity": 32}, "structure": {"cell": {"a": 19.387, "b": 5.406, "c": 5.451}, "sites": [["Ca", "4a", 0, 0.2463, 0], ["Ca", "8b", 0.1876, 0.2415, 0.076], ["Ti", "8b", 0.0996, 0.2499, 0.5438], ["O", "4a", 0, 0.3214, 0.5517], ["O", "8b", 0.0843, 0.0388, 0.2446], ["O", "8b", 0.1121, 0.4601, 0.8241], ["O", "8b", 0.1976, 0.1862, 0.5164]], "relaxed_in": "r²SCAN", "starting_structure": "a calculated one from the Materials Project"}, "ground_state": {"method": "r²SCAN", "program": "dft", "energy_above_hull_meV_per_atom": 11, "magnetic_order": "none"}, "notes_on_the_results": {"notes": ["The conductivity would be 6% higher without four-phonon scattering, and unchanged in the relaxation-time approximation.", "Our own correction for the longest sound waves, which phono3py's mesh samples poorly, gives 11% of the conductivity.", "A separate calculation of its harmonic spectrum, by frozen waves, found no imaginary mode at its own wavevectors."]}, "run_times": {"this_property": ["Drawing of randomly displaced supercells: 2 s on 4 vCPUs (AMD EPYC).", "r²SCAN single point, 68 runs: from 14 s (96 atoms, 4 k-points) to 64 s (120 atoms, 6 k-points) on 16 vCPUs, summing to 30 min.", "r²SCAN single point, 6 runs (72 atoms, 4 k-points): 33 to 38 s each on 4 vCPUs (Intel Xeon), summing to 3.5 min.", "r²SCAN DFPT permittivity and Born charges with their ground state (24 atoms, 75 k-points, 144-point k-mesh for the field's response in a reduced basis): 2.2 min on 16 vCPUs (AMD EPYC).", "phono3py and FourPhonon, phonon Boltzmann transport with three-phonon scattering and randomly sampled four-phonon processes, after a fit of force constants to given forces (24 atoms, 294 three-phonon q-points): 6.8 min on 16 vCPUs (AMD EPYC).", "Together these used 11 vCPU-hours."]}}